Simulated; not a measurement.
{"formula": "BaYPd4In2", "space_group": "P-6m2", "property": "orbital make-up of the electronic states", "method": {"name": "r²SCAN, with Löwdin's projections of the states", "program": "our DFT code", "known_error": "In our tests on 61 crystals, our DFT code and VASP agreed within 0.05 eV on a centre and 1 point on a share nine times in ten, but another choice of orbitals often changes a share by 10 to 60% of itself, and typically moves a centre by 0.1 eV, or by 0.3 for an early metal's d and 0.7 for a metal's p."}, "notes": ["Our DFT code projects the states on free atoms' orbitals, made orthogonal by Löwdin's method, and our own script averages over energy, so counts and shares are approximate.", "A shell's centre is the mean energy of the middle 80% of its filled states, over all its element's atoms, and its marks are the means around their 10% and 90% points. Its count includes its share of the bonds, so a formally empty shell has one too.", "Energies are from the Fermi level, and states are counted down to −12 eV, or −17 for Ba 5p, Y 4d, In 5s and In 5p. A shell may have gaps between its marks, so its centre is a mean and needn't be a level. Weight in a distant band can pull a mark far out, and the centre too.", "Densities of states are of both spins, and are converged to about 5%, except beside narrow peaks and in dips. Those at the Fermi level are averaged over about 0.1 eV, so beside a steep edge they take in its tail.", "The rest of the states lies in shells that aren't named, such as most elements' outer s, or in no orbital, as between the atoms. Most metals' empty p shells aren't projected on, so their neighbours' counts and shares take in part of that weight.", "The empty d shell of Ba is projected on for the shares, and not for the counts.", "The d shells of Ba and Y are wide enough to take in part of the neighbours' states, so their weight in the filled states and at the Fermi level can be too high.", "These states are calculated without spin–orbit coupling, which would split Ba 5p and In 5p."], "values": {"filled_shells": {"Ba 5p": {"electrons_per_atom": 6.0, "centre_eV": -13.79, "lower_mark_eV": -14.0, "upper_mark_eV": -13.5}, "Y 4d": {"electrons_per_atom": 1.9, "centre_eV": -2.67, "lower_mark_eV": -5.5, "upper_mark_eV": -0.3}, "Pd 4d": {"electrons_per_atom": 9.4, "centre_eV": -3.04, "lower_mark_eV": -4.2, "upper_mark_eV": -1.9}, "In 5s": {"electrons_per_atom": 1.3, "centre_eV": -5.91, "lower_mark_eV": -7.3, "upper_mark_eV": -1.5}, "In 5p": {"electrons_per_atom": 2.2, "centre_eV": -2.68, "lower_mark_eV": -4.8, "upper_mark_eV": -0.3}}, "states_at_the_fermi_level_per_eV_per_atom": 0.48, "mean_states_per_eV_per_atom_in_ranges_from_the_fermi_level": {"−1.5 to 0 eV": 0.41, "−0.3 to 0 eV": 0.47, "0 to 0.3 eV": 0.5, "0 to 1.5 eV": 0.62}, "shares_at_the_fermi_level_percent": {"In 5p": 34, "Pd 4d": 18, "Y 4d": 16, "Ba 5d": 14, "In 5s": 3, "the rest": 15}, "states_at_the_fermi_level_per_eV_per_atom_of_its_element": {"Ba 5d": 0.53, "Y 4d": 0.62, "Pd 4d": 0.17, "In 5s": 0.05, "In 5p": 0.66}}, "structure": {"cell": {"a": 4.611, "c": 9.936}, "sites": [["Ba", "1a", 0, 0, 0], ["Y", "1d", "1/3", "2/3", 0.5], ["Pd", "2g", 0, 0, 0.35], ["Pd", "2h", "1/3", "2/3", 0.2157], ["In", "2i", "2/3", "1/3", 0.2763]], "relaxed_in": "r²SCAN", "starting_structure": "a calculated one from the Open Quantum Materials Database"}, "ground_state": {"method": "r²SCAN", "program": "our DFT code", "energy_above_hull_meV_per_atom": 23, "magnetic_order": "none"}, "notes_on_the_results": {"notes": ["Within 1.5 eV of the Fermi level the density of states, per eV and atom and averaged over about 0.1 eV, is highest (0.86) at +1.05 eV. It stays above half of that from −0.33 to +1.48 eV. Within 1.5 eV of the Fermi level it is lowest (0.29) at −0.95 eV."]}, "run_times": {"this_property": ["Our DFT code, r²SCAN single point with density of states, 2 runs (8 atoms, 324 k-points, 2,023-point k-mesh for the density of states): 54 to 77 s each on 4 vCPUs (AMD EPYC).", "Of these, the runs added for the analysis of the shells (methods run: r²SCAN) used 3.6 vCPU-minutes.", "Of these, the runs added for the analysis of the Fermi level (methods run: r²SCAN) used 5.1 vCPU-minutes.", "A calculation may also rest on runs that weren't added for it."]}}